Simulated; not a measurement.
{"formula": "HoPt3", "space_group": "Pm-3m", "property": "relaxed structure and ground state", "method": {"name": "rVV10", "program": "VASP 6.6.1", "in_general": "The crystal is relaxed with density functional theory in VASP, a plane-wave PAW code, using rVV10, a nonlocal van der Waals functional, with spin. DFT starts from a learned potential's guess (PET-MAD or PET-OMat) where that lies near the starting structure, and from the starting structure too where the guess goes far. A few collinear magnetic orders are tried wherever a moment survives, and the relaxation keeps the starting symmetry unless such an order lowers it. All this is at 0 K, for perfectly ordered crystals, without zero-point energy, spin–orbit coupling or a Hubbard U. VASP gives the energies, forces and stresses, and our own optimiser moves the atoms and the cell, with the stress corrected for the finite cutoff.", "caveats": ["Holding 4f in the core can leave false steps in formation energy against La and Lu, which keep it in the valence. We haven't measured them in rVV10. A frozen 4f shell overstates the lanthanides' contraction. In our r²SCAN tests against measured cells, insulators' volumes were typically 2% too large with Pr or Nd and 1 to 2% too small with Dy to Tm, against 0.5% too large with Y, La or Lu.", "Our PAW files hold the 4f electrons of Ho in the core, as those of a trivalent ion, so its 4f moments and levels are left out unless a method treats that shell by name."]}, "notes": ["Ho is calculated as trivalent, with its 4f electrons held in the core, so their moment and levels are left out.", "Holding 4f in the core can leave false steps in formation energy against La and Lu, which keep it in the valence. We haven't measured them in rVV10. A frozen 4f shell overstates the lanthanides' contraction. In our r²SCAN tests against measured cells, insulators' volumes were typically 2% too large with Pr or Nd and 1 to 2% too small with Dy to Tm, against 0.5% too large with Y, La or Lu."], "structure": {"cell": {"a": 4.155}, "sites": [["Ho", "1a", 0, 0, 0], ["Pt", "3c", 0, 0.5, 0.5]], "relaxed_in": "rVV10", "starting_structure": "a measured one from the Crystallography Open Database", "before_relaxation": {"space_group": "Pm-3m", "cell": {"a": 4.058}, "sites": [["Ho", "1a", 0, 0, 0], ["Pt", "3c", 0, 0.5, 0.5]]}}, "values": {"volume_Å3_per_atom": 17.93, "density_g_per_cm3": 17.37, "formation_energy_eV_per_atom": -1.041, "band_gap_eV": 0.0, "magnetic_order_without_4f_moments": "none"}, "measured": ["Measured at an unlisted temperature: a = 4.058 Å (Moriarty et al., Acta Crystallographica 19, 285, 1965; COD 2310228). The relaxed volume is 7.3% larger."], "notes_on_the_results": {"notes": ["Relaxed HoPt₃: space group Pm-3m, 4 atoms in the primitive cell, 17.93 Å³ per atom, 17.37 g/cm³", "Neighbours: Ho has 12 Pt at 2.94 Å [cuboctahedron]. Pt has 4 Ho at 2.94 Å and 8 Pt at 2.94 Å [cuboctahedron].", "Formation energy: −1.041 eV per atom, from hcp Ho (space group P6_3/mmc) and fcc Pt (space group Fm-3m).", "Magnetism: no moments. No lower state came from starting with parallel or opposed spins. Ho's 4f moment is left out, since its 4f electrons are held in the core.", "Band gap (rVV10): none, so it is a metal. The density of states at the Fermi level, averaged over about 0.1 eV, is 0.81 per eV per atom."]}, "run_times": {"this_calculation": ["VASP, rVV10 single point, 10 runs (light settings): from 14 s (4 atoms, 432 k-points) to 90 s (8 atoms, 216 k-points, spin-polarised) on 16 vCPUs, summing to 7.7 min.", "The learned potential PET-OMat, finite-difference Hessian to precondition DFT's relaxation, 2 runs (4 atoms): 9 s each on 4 vCPUs (AMD EPYC).", "VASP, rVV10 relaxation, 2 runs (4 atoms, 3 steps): 73 s (7×7×7 k-mesh) and 1.7 min (1,458 k-points) on 16 vCPUs.", "VASP, rVV10 single point with band energies (4 atoms, 686 k-points, bands at 78 k-points): 38 s on 16 vCPUs (AMD EPYC).", "Together these used 3.0 vCPU-hours."]}}